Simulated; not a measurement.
{"formula": "Sc2Au4ZnIn", "space_group": "R-3m", "property": "plasma frequency and Fermi velocity", "method": {"name": "r²SCAN", "program": "The DFT code and BoltzTraP2 26.3.1", "known_error": "In our tests on 28 metals, its plasma frequencies missed the measured ones by 13% in the median and were mostly too high, most of all in the magnets Fe and FeSn, at 1.7 and 2.6 times the measured."}, "notes": ["BoltzTraP2 interpolated the bands from 2891 irreducible k-points. The sums over the Fermi surface are at 300 K, without spin–orbit coupling. The plasma frequency is Drude's, unscreened. All electrons are taken to have one mean free path λ, which isn't calculated. Correlations that make electrons heavier are left out."], "values": {"plasma_frequency_eV": 5.24, "rms_fermi_velocity_1e5_m_per_s": 6.54, "resistivity_times_mean_free_path_1e-16_ohm_m2": 12.8, "lowest_plasma_frequency_eV": 5.18, "highest_plasma_frequency_eV": 5.27, "resistivity_times_mean_free_path_along_best_axis_1e-16_ohm_m2": 12.7, "resistivity_times_mean_free_path_along_worst_axis_1e-16_ohm_m2": 13.0}, "structure": {"cell": {"a": 4.694, "c": 23}, "sites": [["Sc", "6c", 0, 0, 0.2497], ["Au", "6c", 0, 0, 0.119], ["Au", "6c", 0, 0, 0.3711], ["Zn", "3a", 0, 0, 0], ["In", "3b", 0, 0, 0.5]], "relaxed_in": "r²SCAN", "starting_structure": "a calculated one from the Alexandria database"}, "ground_state": {"method": "r²SCAN", "program": "dft", "energy_above_hull_meV_per_atom": 27, "magnetic_order": "none"}, "notes_on_the_results": {"notes": ["The plasma frequency is 5.27 eV in the ab plane and 5.18 along c, with a root mean square of 5.24. On their own k-mesh, these sums have 0.45 states per eV and atom at the Fermi level.", "The resistivity times λ is 12.7 × 10⁻¹⁶ Ω m² in the ab plane and 13.0 along c, with a harmonic mean of 12.8."]}, "run_times": {"this_property": ["r²SCAN single point with band energies, 2 runs (8 atoms, 338 k-points): 13 s (bands at 58 k-points) and 21 s (bands at 144 k-points) on 4 vCPUs (AMD EPYC).", "r²SCAN single point with band energies, 9 runs (8 atoms, 338 k-points): from 11 s (bands at 320 k-points) to 23 s (bands at 1,030 k-points) on 16 vCPUs (AMD EPYC), summing to 2.5 min.", "BoltzTraP2, band interpolation and Boltzmann transport, 5 runs (8 atoms, 6 bands): from 12 s (58 irreducible k-points) to 53 s (2,891 irreducible k-points) on 4 vCPUs (Intel Xeon), summing to 1.8 min.", "Together these used 49 vCPU-minutes."]}}